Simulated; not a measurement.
{"formula": "Rb2ZrF6", "space_group": "P-3m1", "property": "the electronic and static permittivities, Born charges and optical vibrations at Γ", "method": {"name": "the dielectric response, starting from the crystal as relaxed in B3LYP", "program": "our DFT code", "run_in": "B3LYP", "as_run": ["Our DFT code calculated the response to a field and the vibrations at Γ by perturbation theory in B3LYP, for the relaxed crystal. The force constants come from a coarser k-mesh than usual, and are corrected by the change that r²SCAN shows between the two."], "by_quantity": ["birefringence: B3LYP, of the electrons alone, at long wavelengths; in size", "refractive index: B3LYP, of the electrons alone, at long wavelengths"], "in_general": "Perturbation theory gives the electronic permittivity and, except in most magnets, the Born charges. Where it can't take the ground state's functional, another stands in. Harmonic vibrations give the ions' part. Against measurements, r²SCAN's electronic permittivity was typically 5% off (HSE06's 2%), at worst 31% high or 66% low, and the top frequency 3%. Across 120 crystals, r²SCAN's static permittivity was typically 4% off below 20, and 21% above. Our DFT code gives the electrons' response and force constants. A repeat uses VASP. Our own scripts take slopes where runs give only forces or Berry phases, impose symmetry and sum rules, find the modes, and apply Gonze and Lee's formulas."}, "notes": ["Our DFT code calculated the response to a field and the vibrations at Γ by perturbation theory in B3LYP, for the relaxed crystal. The force constants come from a coarser k-mesh than usual, and are corrected by the change that r²SCAN shows between the two."], "caution": "Some of these results are doubtful; see the notes after them.", "structure": {"cell": {"a": 6.26, "c": 4.925}, "sites": [["Rb", "2d", "1/3", "2/3", 0.3198], ["Zr", "1a", 0, 0, 0], ["F", "6i", 0.1559, 0.8441, 0.774]], "relaxed_in": "B3LYP", "starting_structure": "a measured one from the Crystallography Open Database"}, "values": {"electronic_permittivity": 2.03, "static_permittivity": null, "refractive_index": 1.426, "birefringence": 0.014, "lowest_optical_vibration_at_Γ_in_cm⁻¹": -37, "highest_vibration_at_Γ_without_the_longitudinal_shift_in_cm⁻¹": 569, "highest_vibration_at_Γ_with_the_longitudinal_shift_in_cm⁻¹": 570}, "notes_on_the_results": {"notes": ["Electronic permittivity ε∞, with the ions held: 2.05 in the plane of a and b and 2.01 along c, with a mean of 2.03. Well below the gap and above the vibrations, the mean gives a refractive index of 1.426, and the birefringence is 0.014, with the lower index for a field along c.", "Born charges in e, as means over directions: Rb +1.26, Zr +4.30, F −1.14 (principal values −1.83, −0.81 and −0.76).", "The static permittivity is too unsure to count as a result. A vibration at Γ is imaginary, at 37i cm⁻¹, so in B3LYP the crystal would distort, unless zero-point motion or heat holds it. The ions' response holds only at a minimum. Moving the atoms along the vibration at 37i cm⁻¹ would lower the space group to P-3. As calculated, the static permittivity would be 10.5 in the plane of a and b and 10.4 along c, with a mean of 10.4.", "Optical vibrations at Γ, without the longitudinal shift, in cm⁻¹: 37i, 58, 58 (×2), 63*, 66* (×2), 72 (×2), 135* (×2), 136, 176*, 218* (×2), 228 (×2), 245, 450 (×2), 479*, 488* (×2), 569. Those marked * are infrared-active. The lowest one's kinetic energy is 100% F, and the highest one's 100% F. With the field that a long polar wave brings, the highest frequency in any direction is 570 cm⁻¹, and that vibration's kinetic energy is 67% F and 33% Zr."], "on_the_method": {"caveats": ["The static permittivity is too unsure to count as a result. A vibration at Γ is imaginary, at 37i cm⁻¹, so in B3LYP the crystal would distort, unless zero-point motion or heat holds it."]}}, "run_times": {"this_calculation": ["Our DFT code, B3LYP DFPT Γ-point phonons with their ground state (9 atoms, 60 k-points): 4.9 min on 16 vCPUs (AMD EPYC).", "Our DFT code, r²SCAN DFPT Γ-point phonons with their ground state, 2 runs (9 atoms): 44 s (60 k-points) and 44 s (80 k-points) on 16 vCPUs (Intel Xeon).", "Our DFT code, B3LYP single point (9 atoms, 18 k-points): 9 s on 16 vCPUs (Intel Xeon).", "Our DFT code, B3LYP DFPT permittivity and Born charges with their ground state (9 atoms, 18 k-points): 51 s on 16 vCPUs (AMD EPYC).", "Together these used 2.0 vCPU-hours."]}}